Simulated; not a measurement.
{"formula": "PdTiO4", "space_group": "I4_1md", "property": "point defect", "of": {"defect": "Cl on O's site", "site": ["O", "8b", 0, 0.306, 0.99]}, "method": {"name": "HSE06 supercell at one k-point, with the atoms held where r²SCAN left them after a search in PBEsol, and corrected for its size", "program": "VASP 6.6.1, with our DFT code for the band gap and the permittivities, and pydefect 0.10.1 for the correction"}, "notes": ["Charges from +1 to −1 were calculated, in a supercell of 96 atoms whose images lie 11.0 Å apart. There, at one mean-value k-point, away from Γ, VASP relaxed twelve defect structures with PBEsol, and then, with r²SCAN, the best at each charge that the defect held. A relaxation stops, often at its first step in the second functional, once it is predicted to gain under 4 meV more in the first or 8 meV in the second, and that gain is counted. One that runs out of steps may have up to 50 meV left. The size correction (after Kumagai and Oba) uses a static permittivity of 30 to 51 by axis. Of two sites it is on the one that is lowest at a charge of +1, by 0.29 eV in PBEsol. Its other charges were started only there, and on another site its levels may differ.", "Only the nearest neighbours are listed, so longer bonds may be left out."], "caution": "Some of these results are doubtful; see the notes after them.", "structure": {"cell": {"a": 6.477, "c": 6.044}, "sites": [["Pd", "4a", 0, 0, 0], ["Ti", "4a", 0, 0, 0.4919], ["O", "8b", 0, 0.305, 0.5038], ["O", "8b", 0, 0.306, 0.99]], "relaxed_in": "r²SCAN", "starting_structure": "a calculated one from the Alexandria database"}, "values": {"host_band_gap_eV": 2.16, "stable_charges": [1, 0], "further_charges_may_be_stable": true, "transition_levels": [{"charges": "+1/0", "above_valence_band_eV": null, "below_conduction_band_eV": null}]}, "ground_state": {"method": "r²SCAN", "program": "our DFT code", "energy_above_hull_meV_per_atom": 27, "magnetic_order": "none"}, "notes_on_the_results": {"notes": ["VASP then ran HSE06 on two of the defect's structures and on the perfect cell, with the atoms held. Those are the states that were stable in r²SCAN or might become so, and the hybrid hasn't tested any other charge. The valence-band top is the perfect cell's highest level, moved by r²SCAN's step from its k-point to the true top, and the gap of 2.2 eV is HSE06's by our DFT code.", "As the Fermi level rises through the gap, the defect's charge goes from +1 to 0. (+1/0) isn't settled: at a charge of 0, not every starting structure settled in the search for a distortion that traps its electron. It isn't known whether the defect can turn negative.", "Counting from the valence-band top, the study from r²SCAN's energies, in the same gap, has (+1/0) not settled.", "At a charge of +1, it has 2 Pd at 2.16 to 2.22 Å, 1 Ti at 2.40 Å and 1 O at 2.63 Å, where O had 1 Ti at 1.96 Å, 2 Pd at 1.98 to 2.01 Å and 1 O at 2.51 Å, and lies 0.3 Å off the site.", "In HSE06 some of the charge is in a band at a charge of 0, so that state is left out.", "At a charge of −1 the extra electrons spread widely from each of the search's usual starting structures that settled in PBEsol, whose conduction band lies too low. So four distorted starting structures were relaxed again at a k-point where that band lies 0.31 eV higher. None gave a settled structure with those electrons localised in the gap. A DX centre isn't ruled out.", "These further numbers aren't settled. A state at a charge of 0 isn't counted, since some of the charge is in a band. If it is counted, then by HSE06's own states, at +1 and 0, (+1/0) lies 0.16 eV below the conduction-band bottom. The energy of so spread an electron depends on the cell. At its one k-point, the perfect crystal's lowest empty level lies 0.02 eV above the conduction-band bottom, and the electron gains up to 0.13 eV by exchange with itself.", "The remaining notes are on the crystal's structure and ground state.", "In our tests on compounds of Rh, Ir, Pd, Pt or Au with oxygen or a halogen, so narrow a gap in r²SCAN was typically 45 to 65% narrower than HSE06's, which may itself be too wide."], "on_the_method": {"known_error": "Twenty donors' levels were 0.13 eV from measured ones on average, but the eight deeper than 0.1 eV were 0.3 off and the worst 1.2."}}, "run_times": {"this_property": ["Our DFT code, r²SCAN single point (12 atoms, 72 k-points): 9 s on 4 vCPUs (Intel Xeon).", "Our DFT code, HSE06 single point with band energies (12 atoms, 5×5×5 k-mesh, bands at 5 k-points): 54 s on 16 vCPUs (Intel Xeon).", "Our DFT code, r²SCAN single point with band energies (12 atoms, 192 k-points, bands at 4 k-points): 11 s on 4 vCPUs (Intel Xeon).", "Our DFT code, r²SCAN DFPT Γ-point phonons, permittivity and Born charges with their ground state (12 atoms, 192 k-points, further k-points of its own for the field's response): 56 s on 16 vCPUs (Intel Xeon).", "pydefect, finite-size charge corrections, 11 runs: 2 to 3 s each on 4 vCPUs, summing to 23 s.", "Its runs, timed or not, include those on the perfect crystal, and the semilocal search for the defect's structures."]}}